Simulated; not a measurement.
{"formula": "MgMnO3", "space_group": "Pnma", "property": "electric field gradients and quadrupole couplings", "method": {"name": "r²SCAN+U (U = 1.7 eV on Mn)", "program": "dft", "known_error": "In our tests on 74 crystals, none a known magnet or with a U, 83 quadrupole couplings lay typically 10% from the measured ones, but small ones can be far off, and in four salts with nearly degenerate d orbitals Fe's Mössbauer splittings were mostly 1.6 to 3 times too large."}, "notes": ["The gradients are for atoms at rest. Vzz is the tensor's principal value of largest size. A coupling is the size of eQVzz/h, for the isotope's tabulated quadrupole moment Q (Stone, IAEA, INDC(NDS)-0833, 2021). A site's number counts its element's sites in the structure's order.", "The gradients are those of the magnetic state, whose order, uneven filling of the orbitals or slight distortion can give a site a gradient or an asymmetry that the structure's symmetry forbids. Where it makes a site's atoms differ, the largest is given. An NQR line leaves out the hyperfine field of that order, which would split it.", "The remaining notes are on the crystal's structure and ground state.", "In our tests on oxides, the gap in r²SCAN with a U missed measured ones by 0.5 eV on average, and was about as often too wide as too narrow.", "r²SCAN+U can choose the wrong magnetic order, or give one to a crystal that really has none."], "caution": "The crystal's structure or ground state is in some doubt; see the notes after the results.", "structure": {"cell": {"a": 5.142, "b": 7.192, "c": 4.923}, "sites": [["Mg", "4c", 0.0652, 0.25, 0.4815], ["Mn", "4a", 0, 0, 0], ["O", "4c", 0.4469, 0.25, 0.6253], ["O", "8d", 0.194, 0.5648, 0.6882]], "relaxed_in": "r²SCAN+U (U = 1.7 eV on Mn)", "starting_structure": "a calculated one from the Materials Project"}, "values": {"sites": {"Mg": {"Vzz_1e21_V_per_m2": -1.48, "asymmetry": 0.71, "isotope": "25Mg", "quadrupole_coupling_size_MHz": 7.12, "highest_NQR_line_MHz": 1.98}, "Mn": {"Vzz_1e21_V_per_m2": 1.56, "asymmetry": 0.37, "Vzz_axis": "at 74° to its shortest bond (to O)", "isotope": "55Mn", "quadrupole_coupling_size_MHz": 12.5, "highest_NQR_line_MHz": 3.65}, "O1": {"Vzz_1e21_V_per_m2": 9.32, "asymmetry": 0.45, "isotope": "17O", "quadrupole_coupling_size_MHz": 5.77, "highest_NQR_line_MHz": 1.67}, "O2": {"Vzz_1e21_V_per_m2": 9.17, "asymmetry": 0.22, "isotope": "17O", "quadrupole_coupling_size_MHz": 5.68, "highest_NQR_line_MHz": 1.69}}}, "ground_state": {"method": "r²SCAN+U", "program": "dft", "energy_above_hull_meV_per_atom": 71, "magnetic_order": "antiferromagnetic"}, "notes_on_the_results": {"notes": ["By Löwdin's projections, Mn's d orbitals hold 4.98 electrons, and dxy + dx²−y² − (dxz + dyz)/2 − dz² is 0.00, with z along the axis of Vzz. These counts move charge from anions to cations, so they compare only between sites with like neighbours, and to about 0.03 electron. A positive imbalance makes Vzz more positive, but uneven p orbitals, which aren't counted, often outweigh it.", "The remaining notes are on the crystal's structure and ground state.", "The crystal lies 71 meV per atom above another structure of this formula, one from the Materials Project in space group R-3."]}, "run_times": {"this_property": ["r²SCAN+U single point with electric field gradients (20 atoms, 216 k-points, spin-polarised): 26 s on 16 vCPUs (AMD EPYC).", "r²SCAN+U single point (20 atoms, 216 k-points, spin-polarised): 41 s on 16 vCPUs (AMD EPYC).", "Together these used 18 vCPU-minutes."]}}